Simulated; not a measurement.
{"formula": "ZrNbMo2", "space_group": "P4/mmm", "property": "relaxed structure and formation energy", "method": {"name": "r²SCAN", "program": "dft", "known_error": "On alloys and other crystals with few anions or none in our tests, it missed measured formation enthalpies by 0.05 eV per atom and volumes by 1.5% on average. Its competing phases and elements may have used any of our builds. Put on one zero, their energies agreed within 0.13 meV per atom in nine of ten, but about one magnetic run in fifty ended in another state."}, "notes": ["A learned potential took the relaxation's first steps, and DFT finished it. No distortion of lower symmetry was looked for, except any that an order of spins or orbitals brings, so the crystal may be unstable against one.", "The hull is built from a list of measured and predicted phases of these elements, in the same method. Most of those were relaxed by a learned potential and then loosely by DFT, which in a few left the potential's cell as it was.", "In our tests the cohesive energies of 22 transition metals missed by 0.4 eV per atom on average, and a compound carries its elements' errors in proportion.", "The states at the Fermi level are averaged over about 0.1 eV.", "The formation energy is relative to ω-Zr (lower in r²SCAN than its usual form), bcc Nb and bcc Mo.", "Our list of phases has no other structure of this formula, so none was compared."], "structure": {"cell": {"a": 3.256, "c": 6.636}, "sites": [["Zr", "1a", 0, 0, 0], ["Nb", "1b", 0, 0, 0.5], ["Mo", "2h", 0.5, 0.5, 0.2638]], "relaxed_in": "r²SCAN", "before_relaxation": {"source": "a calculated one from the Alexandria database", "space_group": "P4/mmm", "cell": {"a": 3.27, "c": 6.656}, "sites": [["Zr", "1a", 0, 0, 0], ["Nb", "1b", 0, 0, 0.5], ["Mo", "2h", 0.5, 0.5, 0.2625]]}}, "values": {"formation_energy_eV_per_atom": -0.006, "energy_above_hull_meV_per_atom": 109, "cohesive_energy_eV_per_atom": 5.85, "band_gap_eV": 0.0, "states_at_fermi_level_per_eV_per_atom": 1.07, "unenhanced_sommerfeld_coefficient_mJ_per_K2_per_mol_of_atoms": 2.53, "density_g_per_cm3": 8.88, "volume_Å3_per_atom": 17.59, "magnetic_order": "none", "dimensions_of_bonding": 3, "is_polar": false, "nearest_neighbours_Å": {"Nb–Mo": 2.79, "Zr–Mo": 2.89}, "neighbours": {"Zr": "8 Mo at 2.89 Å, 4 Zr at 3.26 Å and 2 Nb at 3.32 Å", "Nb": "8 Mo at 2.79 Å, 4 Nb at 3.26 Å and 2 Zr at 3.32 Å", "Mo": "4 Nb at 2.79 Å, 4 Zr at 2.89 Å and 5 Mo (1 at 3.13 and 4 at 3.26 Å)"}, "lowest_mixture_of_other_formulas": [{"formula": "Nb5Mo4", "space_group": "P-3m1", "share_of_atoms": 0.45, "formation_energy_eV_per_atom": -0.125, "structure_is_by_analogy": true}, {"formula": "ZrMo2", "space_group": "Fd-3m", "share_of_atoms": 0.45, "formation_energy_eV_per_atom": -0.13, "structure_is_from": "the Materials Project"}, {"formula": "Zr", "share_of_atoms": 0.1}], "energy_above_that_mixture_meV_per_atom": 109}, "notes_on_the_results": {"notes": ["No lower state came from starting with parallel or opposed spins."]}, "run_times": {"relaxation_and_ground_state": ["The learned potential PET-MAD, first guess at the structure, which DFT may not use (4 atoms): 10 s on 4 vCPUs (AMD EPYC).", "r²SCAN single point, 18 runs: from 4 s (4 atoms, 432 k-points, light settings) to 25 s (8 atoms, 243 k-points, spin-polarised, light settings) on 4 vCPUs, summing to 3.0 min.", "r²SCAN relaxation (4 atoms, 512 k-points, 6 steps): 8 s on 4 vCPUs (AMD EPYC).", "r²SCAN relaxation (4 atoms, 2,800 k-points, 4 steps): 5 s on 16 vCPUs (AMD EPYC).", "r²SCAN single point with band energies (4 atoms, 576 k-points, bands at 269 k-points): 19 s on 4 vCPUs (Intel Xeon).", "Together these used 16 vCPU-minutes."]}}